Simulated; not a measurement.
{"formula": "KMgScS3", "space_group": "P2_1/m", "property": "spin–orbit splittings at the band edges", "method": {"name": "r²SCAN with spin–orbit coupling", "program": "dft", "known_error": "In our tests on 11 semiconductors with no atom heavier than tellurium, r²SCAN's split-off energies were typically 5% under the measured ones (in Carrier and Wei, arXiv:cond-mat/0403409), while its gaps are usually too narrow, and its spin splittings have had only one test against measurement (Sakano et al., arXiv:1205.3005)."}, "notes": ["The bands, and so the gap, were made self-consistent with spin–orbit coupling, with no atom moved.", "The crystal has an inversion, which with time reversal keeps every level twofold, so no band's spins are split.", "The remaining notes are on the crystal's structure and ground state.", "The gap in r²SCAN+rVV10 is typically 20 to 30% too narrow, by our tests."], "structure": {"cell": {"a": 8.344, "b": 3.911, "c": 9.393, "beta": 108.13}, "sites": [["K", "2e", 0.2176, 0.25, 0.2366], ["Mg", "2e", 0.09, 0.25, 0.6151], ["Sc", "2e", 0.6667, 0.25, 0.1246], ["S", "2e", 0.1223, 0.25, 0.8736], ["S", "2e", 0.5284, 0.25, 0.8487], ["S", "2e", 0.7883, 0.25, 0.4558]], "relaxed_in": "r²SCAN+rVV10", "starting_structure": "a calculated one from the Open Quantum Materials Database"}, "values": {"r²SCAN_gap_without_the_coupling_eV": 2.55, "r²SCAN_gap_with_the_coupling_eV": 2.55, "valence_top_at": "Γ", "conduction_bottom_at": "Γ", "valence_spin_splitting_meV": 0, "valence_spin_splitting_coefficient_α_eV_Å": 0, "conduction_spin_splitting_meV": 0, "conduction_spin_splitting_coefficient_α_eV_Å": 0}, "ground_state": {"method": "r²SCAN+rVV10", "program": "dft", "energy_above_hull_meV_per_atom": 108, "magnetic_order": "none"}, "notes_on_the_results": {"notes": ["Without the coupling, neither edge is a threefold level that lies clear of the other bands, so no split-off energy is given."]}, "run_times": {"this_property": ["r²SCAN single point, 2 runs (12 atoms): 13 s (36 k-points) and 25 s (144 k-points) on 4 vCPUs (Intel Xeon).", "r²SCAN single point with band energies (12 atoms, 36 k-points, bands at 88 k-points): 7 s on 16 vCPUs (Intel Xeon).", "r²SCAN single point with band energies (12 atoms, 36 k-points, bands at 12 k-points): 13 s on 4 vCPUs (Intel Xeon).", "r²SCAN+SOC single point with band energies (12 atoms, 36 k-points, with a search for the band edges over many further k-points): 7 s on 16 vCPUs (AMD EPYC).", "Together these used 7.1 vCPU-minutes."]}}